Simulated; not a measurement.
{"formula": "Rb6Mn2CrCl12", "space_group": "I4/mmm", "property": "plasma frequency and Fermi velocity", "method": {"name": "r²SCAN+U+rVV10 (U = 1.7 eV on Mn and 1 eV on Cr)", "program": "The DFT code and BoltzTraP2 26.3.1", "known_error": "In our tests on 28 metals, its plasma frequencies missed the measured ones by 13% in the median and were mostly too high, most of all in the magnets Fe and FeSn, at 1.7 and 2.6 times the measured."}, "notes": ["BoltzTraP2 interpolated the bands from 114 irreducible k-points. The sums over the Fermi surface are at 300 K, without spin–orbit coupling. The plasma frequency is Drude's, unscreened. All electrons are taken to have one mean free path λ, which isn't calculated. Correlations that make electrons heavier are left out.", "These figures depend on the U, and this method can leave a real Mott insulator metallic.", "These are the figures of the magnetic order that is given, and can change much with that order.", "The remaining notes are on the crystal's structure and ground state.", "r²SCAN+U+rVV10 can choose the wrong magnetic order, or give one to a crystal that really has none."], "caution": "Some of these results are doubtful; see the notes after them.", "values": {"plasma_frequency_eV": 0.92, "rms_fermi_velocity_1e5_m_per_s": 5.14, "resistivity_times_mean_free_path_1e-16_ohm_m2": 307, "lowest_plasma_frequency_eV": 0.0, "highest_plasma_frequency_eV": 1.13, "resistivity_times_mean_free_path_along_best_axis_1e-16_ohm_m2": 205, "resistivity_times_mean_free_path_along_worst_axis_1e-16_ohm_m2": null, "spin_polarisation_of_current_percent": 100}, "structure": {"cell": {"a": 5.008, "c": 48.024}, "sites": [["Rb", "4e", 0, 0, 0.1184], ["Rb", "4e", 0, 0, 0.2137], ["Rb", "4e", 0, 0, 0.454], ["Mn", "4e", 0, 0, 0.3339], ["Cr", "2a", 0, 0, 0], ["Cl", "4c", 0, 0.5, 0], ["Cl", "4e", 0, 0, 0.0509], ["Cl", "4e", 0, 0, 0.281], ["Cl", "4e", 0, 0, 0.3867], ["Cl", "8g", 0, 0.5, 0.1661]], "relaxed_in": "r²SCAN+U+rVV10 (U = 1.7 eV on Mn and 1 eV on Cr)", "starting_structure": "a calculated one from the Materials Project"}, "ground_state": {"method": "r²SCAN+U+rVV10", "program": "dft", "energy_above_hull_meV_per_atom": 7, "magnetic_order": "ferromagnetic", "kind_of_order_is_decided_in_this_method": false}, "notes_on_the_results": {"notes": ["The plasma frequency is 1.13 eV in the ab plane and 0.00 along c, with a root mean square of 0.92.", "The resistivity times λ is 205 × 10⁻¹⁶ Ω m² in the ab plane and over 100000 along c, with a harmonic mean of 307. A product of over 999 isn't given as a value, since it is only rough, and the k-mesh's noise can make it far too low.", "The mean plasma frequency is 0.92 eV for the majority spin and 0.00 eV for the minority spin, which add in squares. In these sums the two spins have 0.04 and 0.00 states per eV and atom. With one relaxation time, the current's spin polarisation is 100%, in favour of the majority spin.", "A plasma frequency under 0.2 eV may be mostly the k-mesh's noise.", "The remaining notes are on the crystal's structure and ground state.", "The magnetic order is undecided, since the lowest states are too close to rank with confidence.", "The gap depends on the order: in r²SCAN+U+rVV10 and on the same k-points, another state, with opposed spins and no net moment, has a gap of 1.20 eV.", "The Cr ions lie on a symmetry axis and, by a rough count from the net moment, may have their d level partly filled, and no run started from a Jahn–Teller distortion that alternates from ion to ion. So r²SCAN+U+rVV10 could have missed a gap that needs such a distortion, or an order of the orbitals or charges.", "The ground state's Fermi level lies about 0.8 eV below a gap of about 0.6 eV, with 1 hole between them for every 21 atoms.", "The crystal comes out as a metal with its U, which suits insulators: a U favours moments, and an order of charges or orbitals that would open a gap can be missed."]}, "run_times": {"this_property": ["r²SCAN+U+rVV10 single point with band energies, 5 runs (21 atoms, 200 k-points, spin-polarised): from 58 s (bands at 21 k-points) to 2.8 min (bands at 320 k-points) on 16 vCPUs, summing to 8.5 min.", "BoltzTraP2, band interpolation and Boltzmann transport, 3 runs (21 atoms, 2 bands): from 3 s (21 irreducible k-points) to 3 s (114 irreducible k-points) on 4 vCPUs (AMD EPYC), summing to 9 s.", "Together these used 2.3 vCPU-hours."]}}